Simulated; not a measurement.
{"formula": "SrF2", "space_group": "Fm-3m", "property": "the band gap in LAK, TASK, mTASK or HLE17, semilocal stand-ins for a hybrid", "method": {"name": "a meta-GGA made for gaps, starting from the crystal as relaxed in r²SCAN", "program": "VASP 6.6.1", "settings": {"functional": "mTASK"}, "run_in": "mTASK", "in_general": "Each meta-GGA is self-consistent on the ground state's structure and magnetic order, without spin–orbit coupling. In our tests against measured gaps, mean errors for s–p semiconductors and wide-gap insulators were: TASK +0.1 and −0.5 eV, mTASK +0.4 and +0.5, LAK −0.2 and −2.4, HLE17 −0.3 and −1.7, and r²SCAN −0.6 and −2.5. All were low for oxides with empty d shells, and TASK averaged −0.7 in oxides and fluorides. VASP gives the levels, and our own scripts find the band edges. Any check in GPAW calls Libxc through a wrapper of our own for LAK and HLE17, and makes some of its PAW files afresh."}, "values": {"band_gap_in_mTASK_in_eV": 11.76, "excess_of_the_least_direct_gap_over_the_band_gap_in_mTASK_in_eV": 0}, "structure": {"cell": {"a": 5.791}, "sites": [["Sr", "4a", 0, 0, 0], ["F", "8c", 0.25, 0.25, 0.25]], "relaxed_in": "r²SCAN", "starting_structure": "a measured one from the Crystallography Open Database"}, "notes_on_the_results": {"notes": ["Band gap in mTASK, by VASP, on the structure that r²SCAN gave: 11.76 eV, direct, at X.", "Band gap in r²SCAN itself, by our DFT code in the ground state: 7.60 eV, indirect, from X to Γ."]}, "run_times": {"this_calculation": ["VASP, mTASK ground state and band-edge search (3 atoms, 6×6×6 k-mesh): 38 s on 16 vCPUs (AMD EPYC)."]}}